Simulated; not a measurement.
{"material": "amorphous Sb₄₉Te₅₁", "family": "selector and phase-change alloys", "design": {"base": "Te", "second": "Sb", "second_percent": 49, "third": null, "third_percent": 0, "fourth": null, "fourth_percent": 0}, "nominal_atomic_percent": {"Sb": 49.0, "Te": 51.0}, "method": "A learned potential (a NEP) cooled 6 melts of about 100 atoms (starting temperature 1200 K) at 0.7 to 6.3 K/ps, under 0.3 GPa, and another, PET-MAD, annealed them. r²SCAN+rVV10 then relaxed each glass's atoms and volume at 0 K. The melts were cooled under a load, which was chosen to bring six trial glasses near their measured densities. So fast a quench leaves more disorder than a real glass has, and the composition may really crystallise or unmix. The cells were relaxed in r²SCAN+rVV10 at one k-point, without spin, first by VASP and then more tightly by our DFT code, which moved a cell's atoms by up to 1.32 Å. The density, the neighbours, the spectrum and HSE06's levels are our DFT code's, of the cells as it left them. The moduli, the formation energy and any dielectric constant are VASP's, of the cells as VASP had left them. A cell counts as relaxed if no force is over 0.15 eV/Å. A learned potential proposes how the ions follow a strain or a field, and directions in which it slides are pinned. That can leave one cell's modulus a fifth too high. The moduli are Voigt's averages, an upper bound. Neighbours are counted within 0.4 Å of the sum of their covalent radii but not across four-membered rings, and their means are over the atoms. The mean bond length averages each kind of bond's median. The formation energy is from the elements' crystals and molecules, whose runs had their own cutoff and k-meshes, with no correction. The electrons' responses are plain r²SCAN's. The spectrum is our DFT code's, of independent electrons on a 2×2×2 mesh, with the empty bands raised by HSE06's shift. Tauc's line is fitted where α is 100,000 to 400,000 per cm. The index is at 1550 nm, from that spectrum alone. The index leaves out the defects' absorption, below the Tauc gap or under 0.25 eV in r²SCAN. A nearly gapless cell's index can be a fifth from the others'. In plain r²SCAN the mean gap of the cells is 0.44 eV at Γ, but 0.21 eV on the spectrum's mesh, so a gap at Γ can overstate a cell's band gap.", "check_against_measurements": {"summary": "Against measurements on chalcogenide films and glasses, this method's mean error, and its root-mean-square error in a change, were: density 3% low and 4% (32 cases, and 1 with no value); Young's modulus 14% low and 20% (32 cases); index 7% high and 11% (18 cases); dielectric constant κ 4% high and 24% (8 cases, and 2 with no value); Tauc gap 22% low and 29% (27 cases). Over amorphous materials of all sorts, they were 1% high and 2% for 50 bond lengths, and 1% high and 13% for 53 coordination numbers. Between like materials the Tauc gap did no better than predicting no change. There were too few cases to judge dielectric constant κ. No formation energy or thermal conductivity was compared. The check didn't have our DFT code's relaxation, spectra and levels, so the errors with those are untested.", "properties": {"density": {"bar": "met", "least_change_taken_as_resolved": "10%"}, "Young's modulus": {"bar": "missed, with an error in a change of 20%, against a bar of 13% and 44% for predicting no change", "least_change_taken_as_resolved": "22%"}, "refractive index": {"bar": "missed, with an error in a change of 11%, against a bar of 3.5% and 22% for predicting no change", "least_change_taken_as_resolved": "13%"}, "mean bond length": {"bar": "missed, with an error in a change of 2.7% among films, against a bar of 2% and 22% for predicting no change", "least_change_taken_as_resolved": "4%"}, "mean coordination number": {"bar": "missed, with an error in a change of 13% (15% among films), against a bar of 10% and 69% for predicting no change", "least_change_taken_as_resolved": "17%"}}, "failed": {"Tauc gap, between like materials": "an error in a change of 29%, against a bar of 9% and 24% for predicting no change"}}, "density_g_per_cm3": {"mean": 5.908, "standard_error": 0.024, "cells": 6}, "youngs_modulus_gpa": null, "refractive_index": {"mean": 5.141, "standard_error": 0.129, "cells": 6}, "tauc_gap_ev": {"mean": 0.59, "standard_error": 0.044, "cells": 6}, "mean_coordination": {"mean": 2.683, "standard_error": 0.031, "cells": 6}, "mean_bond_length_angstrom": {"mean": 2.895, "standard_error": 0.006, "cells": 6}, "formation_energy_ev_per_atom": {"mean": 0.022, "standard_error": 0.002, "cells": 6}, "reuss_lower_bound_on_youngs_modulus_gpa": null, "neighbours": {"Sb": {"Sb": {"number": 1.034, "median_distance_angstrom": 2.92}, "Te": {"number": 2.187, "median_distance_angstrom": 2.889}}, "Te": {"Sb": {"number": 2.101, "median_distance_angstrom": 2.889}, "Te": {"number": 0.065, "median_distance_angstrom": 2.868}}}, "spectrum": {"note": "Near and below the gap it includes the defect states that so fast a quench leaves. There one cell's transition can dominate, and so coarse a mesh can exaggerate it.", "photon_energy_ev": [0.1, 0.6, 1.1, 1.6, 2.1, 2.6, 3.1, 3.6], "epsilon_2": [0.0, 7.098, 11.115, 20.115, 24.614, 23.875, 19.984, 15.624]}, "each_cells_hse06_gap_between_levels_at_gamma_ev": [0.766, 0.723, 0.831, 0.397, 0.347, 0.631], "hse06_shift_of_the_spectrum_ev": 0.231, "each_cells_refractive_index": [5.198, 4.755, 4.949, 5.186, 5.675, 5.072], "notes_on_the_results": {"why_null": "Values of youngs_modulus_gpa and reuss_lower_bound_on_youngs_modulus_gpa that aren't known to be sound are left out.", "remarks": ["4 of the 6 melts showed Bragg peaks at first, and ended amorphous only when cooled again, faster.", "Cell 1 gave no response to a field. As VASP had left it, its electrons didn't converge along every axis, and its response is left out.", "Cell 2 gave no response to a field. As VASP had left it, its ε∞ was very uneven or far too large, as a level in the gap can make it, and is left out.", "Cell 3 gave no response to a field. As VASP had left it, its gap in r²SCAN is under 0.25 eV, which is too narrow for a finite field.", "Cell 4 gave no response to a field. As VASP had left it, its gap in r²SCAN is under 0.25 eV, which is too narrow for a finite field.", "HSE06's highest filled and lowest empty levels at Γ may be a defect's.", "HSE06's shift is how much further apart it puts the six levels on each side of the gap, on average, than r²SCAN does.", "Tauc's line is fitted to the cells' mean r²SCAN spectrum of independent electrons, raised by HSE06's shift, where α is 100,000 to 400,000 cm⁻¹.", "The cells that have a spectrum have a mean density of 5.908 g/cm³.", "These cells' mean spectrum absorbs at the index's wavelength (α is about 50,000 cm⁻¹), so that figure is the real part."]}, "run_times": ["melt and quench on a learned NEP in LAMMPS, and an anneal on PET-MAD-S 1.6, 6 runs (98 to 102 atoms): 730 to 1,007 s each on 4 vCPUs (Intel Xeon).", "r²SCAN+rVV10 relaxation in our DFT code, 6 runs (98 to 102 atoms): 75 to 240 s each on 8 vCPUs (AMD EPYC, Intel Xeon).", "r²SCAN optical spectrum and HSE06 levels in our DFT code, 6 runs (98 to 102 atoms): 126 to 268 s each on 16 vCPUs (AMD EPYC, Intel Xeon)."]}